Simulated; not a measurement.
{"formula": "MgBr2", "space_group": "P-3m1", "property": "orbital make-up of the electronic states", "method": {"name": "r²SCAN+rVV10, with Löwdin's projections of the states", "program": "our DFT code", "known_error": "In our tests on 61 crystals, our DFT code and VASP agreed within 0.05 eV on a centre and 1 point on a share nine times in ten, but another choice of orbitals often changes a share by 10 to 60% of itself, and typically moves a centre by 0.1 eV, or by 0.3 for an early metal's d and 0.7 for a metal's p."}, "notes": ["Our DFT code projects the states on free atoms' orbitals, made orthogonal by Löwdin's method, and our own script averages over energy, so counts and shares are approximate.", "A shell's centre is the mean energy of the middle 80% of its filled states, over all its element's atoms, and its marks are the means around their 10% and 90% points. Its count includes its share of the bonds, so a formally empty shell has one too.", "Energies are from the valence-band top, and states are counted down to −17 eV. A shell may have gaps between its marks, so its centre is a mean and needn't be a level. Weight in a distant band can pull a mark far out, and the centre too.", "The shares of the highest filled and the lowest empty state are means over any states that are degenerate with them. Those within 0.3 eV can differ, since a flatter band nearby can outweigh that state.", "These states are calculated without spin–orbit coupling, which would split Br 4p.", "The remaining notes are on the crystal's structure and ground state.", "The gap of a halide in r²SCAN+rVV10 is typically 25 to 35% too narrow, by our tests."], "caution": "Some of these results are doubtful; see the notes after them.", "structure": {"cell": {"a": 3.828, "c": 6.262}, "sites": [["Mg", "1a", 0, 0, 0], ["Br", "2d", "1/3", "2/3", 0.2395]], "relaxed_in": "r²SCAN+rVV10", "starting_structure": "a calculated one from the Materials Project"}, "values": {"filled_shells": {"Br 4p": {"electrons_per_atom": 5.7, "centre_eV": -1.53, "lower_mark_eV": -3.1, "upper_mark_eV": -0.5}}, "shares_within_0.3_eV_of_the_valence_band_top_percent": {"Br 4p": 99, "the rest": 1}, "shares_within_0.3_eV_of_the_conduction_band_bottom_percent": {"Br 4p": 12, "the rest": 88}, "shares_of_the_highest_filled_state_percent": {"Br 4p": 99, "the rest": 1}, "shares_of_the_lowest_empty_state_percent": {"Br 4p": 10, "the rest": 90}}, "ground_state": {"method": "r²SCAN+rVV10", "program": "our DFT code", "energy_above_hull_meV_per_atom": 0, "magnetic_order": "none"}, "notes_on_the_results": {"notes": ["The rest of the states lies in shells that aren't named, such as most elements' outer s, or in no orbital, as between the atoms. At the conduction-band bottom it is so large that the named shells are a poor description. Most metals' empty p shells aren't projected on, so their neighbours' counts and shares take in part of that weight."]}, "run_times": {"this_property": ["Our DFT code, r²SCAN+rVV10 single point with density of states (3 atoms, 256 k-points, 2,601-point k-mesh for the density of states): 8 s on 4 vCPUs (AMD EPYC)."]}}